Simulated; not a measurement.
{"formula": "BiO(NO3)", "space_group": "Aem2", "property": "infrared spectrum", "method": {"name": "r²SCAN+rVV10, from the harmonic vibrations at Γ and the Born charges, with the response to a field in r²SCAN", "program": "dft", "known_error": "In our tests of r²SCAN on 200 measured infrared and Raman lines of 41 crystals, half of the frequencies were within 1.6% and nine in ten within 7%, soft ones worst, but no intensity was compared with a measurement."}, "notes": ["By symmetry, the optical modes are 7A2, seen in Raman spectra alone; and 9A1 + 10B1 + 7B2, seen in both Raman and infrared spectra.", "Only a few kinds of bond are examined in naming a mode's motion, so it may also stretch others.", "The lines are at their harmonic, transverse frequencies. Stability away from Γ wasn't calculated. Intensities are areas, averaged over directions and for a mole of the formula as it's written. A relative one has the largest as 100, and is null where symmetry forbids the line. Brackets give the direction of the field that is absorbed. Only the main shares of the kinetic energy are given.", "r²SCAN can greatly overstate the polar distortion of a salt of Pb or Bi, and the frequencies and the static permittivity may then be well off.", "The values leave out spin–orbit coupling.", "The remaining notes are on the crystal's structure and ground state.", "Without spin–orbit coupling, a wide gap in r²SCAN+rVV10 of an oxide of Bi is typically within about 10% of the measured edge of absorption.", "With spin–orbit coupling a gap in r²SCAN+rVV10 is usually too narrow, so it needn't be nearer the real one than the gap without."], "caution": "Some of these results are doubtful; see the notes after them.", "values": {"infrared_active_lines": 26, "strongest_line_cm-1": 1576, "its_intensity_km_per_mol": 1174, "total_intensity_km_per_mol": 4811, "highest_polar_longitudinal_frequency_cm-1": 1641, "lines": [{"frequency_cm-1": 70, "symmetry": "B2 (∥ b)", "relative_intensity": 0, "raman_active": true, "kinetic_energy": "O 69%, Bi 16%, N 16%", "motion": "shifts NO₃ groups"}, {"frequency_cm-1": 71, "symmetry": "A2", "relative_intensity": null, "raman_active": true, "kinetic_energy": "O 71%, Bi 15%"}, {"frequency_cm-1": 76, "symmetry": "B1 (∥ a)", "relative_intensity": 0, "raman_active": true, "kinetic_energy": "Bi 94%"}, {"frequency_cm-1": 84, "symmetry": "A1 (∥ c)", "relative_intensity": 4, "raman_active": true, "kinetic_energy": "O 68%, N 16%, Bi 16%", "motion": "shifts NO₃ groups"}, {"frequency_cm-1": 85, "symmetry": "A2", "relative_intensity": null, "raman_active": true, "kinetic_energy": "Bi 84%"}, {"frequency_cm-1": 106, "symmetry": "B2 (∥ b)", "relative_intensity": 11, "raman_active": true, "kinetic_energy": "O 94%", "motion": "turns NO₃ groups"}, {"frequency_cm-1": 115, "symmetry": "B1 (∥ a)", "relative_intensity": 0, "raman_active": true, "kinetic_energy": "O 73%, N 19%", "motion": "shifts NO₃ groups"}, {"frequency_cm-1": 131, "symmetry": "A1 (∥ c)", "relative_intensity": 0, "raman_active": true, "kinetic_energy": "Bi 78%, O 18%"}, {"frequency_cm-1": 148, "symmetry": "B1 (∥ a)", "relative_intensity": 6, "raman_active": true, "kinetic_energy": "O 77%", "motion": "shifts NO₃ groups"}, {"frequency_cm-1": 149, "symmetry": "B2 (∥ b)", "relative_intensity": 44, "raman_active": true, "kinetic_energy": "O 93%", "motion": "stretches Bi–O"}, {"frequency_cm-1": 164, "symmetry": "A1 (∥ c)", "relative_intensity": 9, "raman_active": true, "kinetic_energy": "O 88%", "motion": "turns NO₃ groups"}, {"frequency_cm-1": 169, "symmetry": "A2", "relative_intensity": null, "raman_active": true, "kinetic_energy": "O 92%", "motion": "turns NO₃ groups"}, {"frequency_cm-1": 207, "symmetry": "B1 (∥ a)", "relative_intensity": 6, "raman_active": true, "kinetic_energy": "O 86%", "motion": "turns NO₃ groups"}, {"frequency_cm-1": 207, "symmetry": "A2", "relative_intensity": null, "raman_active": true, "kinetic_energy": "O 100%", "motion": "turns NO₃ groups"}, {"frequency_cm-1": 223, "symmetry": "A1 (∥ c)", "relative_intensity": 19, "raman_active": true, "kinetic_energy": "O 81%", "motion": "stretches Bi–O"}, {"frequency_cm-1": 226, "symmetry": "B2 (∥ b)", "relative_intensity": 0, "raman_active": true, "kinetic_energy": "O 99%", "motion": "turns NO₃ groups"}, {"frequency_cm-1": 268, "symmetry": "A1 (∥ c)", "relative_intensity": 27, "raman_active": true, "kinetic_energy": "O 78%, Bi 17%", "motion": "stretches Bi–O"}, {"frequency_cm-1": 329, "symmetry": "B1 (∥ a)", "relative_intensity": 2, "raman_active": true, "kinetic_energy": "O 98%", "motion": "stretches Bi–O"}, {"frequency_cm-1": 381, "symmetry": "A2", "relative_intensity": null, "raman_active": true, "kinetic_energy": "O 100%", "motion": "stretches Bi–O"}, {"frequency_cm-1": 401, "symmetry": "B2 (∥ b)", "relative_intensity": 28, "raman_active": true, "kinetic_energy": "O 99%", "motion": "stretches Bi–O"}, {"frequency_cm-1": 508, "symmetry": "B1 (∥ a)", "relative_intensity": 18, "raman_active": true, "kinetic_energy": "O 96%", "motion": "stretches Bi–O"}, {"frequency_cm-1": 695, "symmetry": "B2 (∥ b)", "relative_intensity": 0, "raman_active": true, "kinetic_energy": "O 96%", "motion": "bends NO₃ groups"}, {"frequency_cm-1": 701, "symmetry": "A2", "relative_intensity": null, "raman_active": true, "kinetic_energy": "O 96%", "motion": "bends NO₃ groups"}, {"frequency_cm-1": 724, "symmetry": "B1 (∥ a)", "relative_intensity": 3, "raman_active": true, "kinetic_energy": "O 88%", "motion": "bends NO₃ groups"}, {"frequency_cm-1": 728, "symmetry": "A1 (∥ c)", "relative_intensity": 2, "raman_active": true, "kinetic_energy": "O 91%", "motion": "bends NO₃ groups"}, {"frequency_cm-1": 797, "symmetry": "A1 (∥ c)", "relative_intensity": 1, "raman_active": true, "kinetic_energy": "N 76%, O 24%", "motion": "bends NO₃ groups"}, {"frequency_cm-1": 798, "symmetry": "B1 (∥ a)", "relative_intensity": 0, "raman_active": true, "kinetic_energy": "N 75%, O 25%", "motion": "bends NO₃ groups"}, {"frequency_cm-1": 1033, "symmetry": "B1 (∥ a)", "relative_intensity": 16, "raman_active": true, "kinetic_energy": "O 93%", "motion": "stretches N–O"}, {"frequency_cm-1": 1045, "symmetry": "A1 (∥ c)", "relative_intensity": 1, "raman_active": true, "kinetic_energy": "O 95%", "motion": "stretches N–O"}, {"frequency_cm-1": 1155, "symmetry": "B2 (∥ b)", "relative_intensity": 96, "raman_active": true, "kinetic_energy": "N 72%, O 28%", "motion": "stretches N–O antisymmetrically"}, {"frequency_cm-1": 1166, "symmetry": "A2", "relative_intensity": null, "raman_active": true, "kinetic_energy": "N 73%, O 27%", "motion": "stretches N–O antisymmetrically"}, {"frequency_cm-1": 1576, "symmetry": "B1 (∥ a)", "relative_intensity": 100, "raman_active": true, "kinetic_energy": "N 63%, O 37%", "motion": "stretches N–O antisymmetrically"}, {"frequency_cm-1": 1627, "symmetry": "A1 (∥ c)", "relative_intensity": 13, "raman_active": true, "kinetic_energy": "N 64%, O 36%", "motion": "stretches N–O antisymmetrically"}]}, "structure": {"cell": {"a": 9.434, "b": 5.762, "c": 5.763}, "sites": [["Bi", "4c", 0.1285, 0.25, 0], ["N", "4c", 0.3586, 0.25, 0.3599], ["O", "4a", 0, 0, 0.2079], ["O", "4c", 0.4629, 0.25, 0.4771], ["O", "8d", 0.2975, 0.0626, 0.2906]], "relaxed_in": "r²SCAN+rVV10", "starting_structure": "a calculated one, made by putting other elements into a structure from the Materials Project or the Crystallography Open Database and relaxing it with the learned potential PET-OMat"}, "ground_state": {"method": "r²SCAN+rVV10", "program": "dft", "energy_above_hull_meV_per_atom": 43, "magnetic_order": "none"}, "notes_on_the_results": {"notes": ["The second strongest line, at 1155 cm⁻¹, is 96% as strong as the strongest, so a small error could make them change places.", "The Born charges, as means over directions and each element's atoms, are 4.36 for Bi, 2.26 for N and −1.66 for O. A line's dipole needn't follow from the mean Born charges, since their principal values run from 3.46 to 5.00 for Bi, from 0.00 to 3.71 for N and from −3.53 to −0.11 for O.", "The remaining notes are on the crystal's structure and ground state.", "The crystal lies 43 meV per atom above another structure of this formula, one built by analogy with a form of YNO₄, in space group Pcca."]}, "run_times": {"this_property": ["r²SCAN+rVV10 finite-difference Γ-point phonons with their ground state (12 atoms, 64 k-points): 50 s on 16 vCPUs (Intel Xeon).", "r²SCAN DFPT permittivity and Born charges with their ground state (12 atoms, 64 k-points, further k-points of its own for the field's response): 14 s on 16 vCPUs (AMD EPYC).", "Together these used 17 vCPU-minutes."]}}